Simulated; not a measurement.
{"material": "amorphous Pr₀.₈Hf₀.₂O₁.₆ on 4H-SiC", "family": "amorphous insulators on GaN and silicon carbide", "design": {"channel": "4H-SiC", "host": "Pr", "guest": "Hf", "share": 0.2, "nitrogen": 0}, "what": "one cell of amorphous Pr₀.₈Hf₀.₂O₁.₆", "formula": "Hf7Pr28O56", "method": "Quenched from the melt with the learned potential PET-MAD, which also gave the vibrations, and relaxed with its cell in r²SCAN (our DFT code). The gap with vibrations is from one snapshot, so its difference from the gap at rest is noisy. A gap is at Γ. It passes over one filled level for every 20 anions, and up to as many empty ones that are spread over fewer than ten atoms. The optical permittivity is from r²SCAN in VASP.", "check_against_measurements": {"summary": "Barriers for holes were compared with 18 photoemission values from three groups, mostly of simple oxides on GaN. A change of insulator within one group's values was 0.63 eV off, against 1.03 eV for predicting no change, but among the metal oxides alone it was hardly better than predicting no change. Barriers for electrons failed the same check (1.6 eV off, no better than no change), and oxynitrides, the interface's own dipole and the other properties are unchecked.", "properties": {"barrier for holes": {"bar": "missed, with an error in a change of 0.63 eV, where 0.5 was allowed and predicting no change gives 1.03", "least_change_taken_as_resolved": "0.65 eV"}}, "failed": {"barrier for electrons": "an error in a change of 1.63 eV, against a bar of 0.50 and 1.60 for predicting no change"}}, "known_limit": "Against 12 measured cases on GaN and SiC, ten of this method's conduction edges were within about 0.8 eV, as often high as low. MgO's was about 3 eV too low, and that of an oxide of Al and Ti 1.5 eV too high. So a change in the barrier for electrons between insulators was no better than predicting none. Where our DFT code holds a lanthanide's 4f shell in the core, it uses pslibrary's PAW files with an added f projector. That projector was set by agreement with VASP, so a repeat in VASP isn't wholly independent.", "caveats": ["The learned potential treated Pr as La. DFT has Pr with its 4f shell in the core, so the edges leave out any 4f levels.", "By our own rule, a cell is partly crystallised if its cations' strongest Bragg peak is over half a perfect crystal's. Glassy ones have 0.15 to 0.4 of it, and some lie between.", "The hybrid's gaps of these glasses can miss those of real films by about 2 eV either way. Silica's is 9.9 eV against a measured 8.9 (Afanas'ev and Stesmans, 2000), and MgO's barriers on GaN are 2.3 eV for holes and 0.1 for electrons, against a measured 1.2 and 2.8 (Supardan and colleagues, 2019)."], "quench_ps": 14.1, "partly_crystallised": true, "density_g_cm3": 6.895, "optical_permittivity_zz": 4.19, "gap_ev": {"r2scan": 3.814, "hse06": 4.739, "dielectric_dependent_pbe0": 5.377, "dielectric_dependent_pbe0_with_vibrations": 5.085}, "cations": {"Hf": {"anions_around": 5.571, "median_bond_angstrom": 2.078}, "Pr": {"anions_around": 6.607, "median_bond_angstrom": 2.454}}, "largest_force_left_ev_angstrom": 0.02, "structure_from_learned_potential": {"lattice_angstrom": [[11.416, 0.0, 0.0], [0.0, 11.416, 0.0], [0.0, 0.0, 11.416]], "sites_fractional": [["Pr", 0.9296, 0.2206, 0.1782], ["Pr", 0.4559, 0.8954, 0.2541], ["O", 0.6132, 0.9156, 0.866], ["O", 0.4732, 0.2341, 0.2796], ["Pr", 0.1723, 0.0711, 0.0117], ["O", 0.2998, 0.2979, 0.6869], ["Pr", 0.4207, 0.1869, 0.4705], ["O", 0.0673, 0.3709, 0.4278], ["Pr", 0.221, 0.7204, 0.1662], ["Pr", 0.1314, 0.0382, 0.3565], ["O", 0.8487, 0.3644, 0.3419], ["O", 0.9469, 0.1249, 0.3683], ["Pr", 0.6376, 0.0228, 0.6886], ["Pr", 0.6296, 0.431, 0.6505], ["O", 0.1393, 0.1657, 0.1944], ["O", 0.7721, 0.8107, 0.1273], ["O", 0.3303, 0.3927, 0.4212], ["Hf", 0.1998, 0.365, 0.5387], ["O", 0.7778, 0.0657, 0.5414], ["O", 0.3391, 0.0707, 0.8691], ["Pr", 0.6524, 0.3565, 0.3249], ["O", 0.5364, 0.0081, 0.1059], ["O", 0.0582, 0.3445, 0.6677], ["O", 0.8036, 0.0669, 0.8036], ["O", 0.6001, 0.2856, 0.5104], ["O", 0.7235, 0.8439, 0.6475], ["O", 0.4915, 0.5738, 0.5783], ["O", 0.5976, 0.4337, 0.1237], ["O", 0.9579, 0.1185, 0.0012], ["O", 0.2909, 0.9135, 0.1034], ["Hf", 0.5412, 0.1764, 0.125], ["Pr", 0.7696, 0.003, 0.3501], ["Pr", 0.7919, 0.9769, 0.9936], ["Pr", 0.2563, 0.3361, 0.2209], ["O", 0.0373, 0.4113, 0.1763], ["Hf", 0.3404, 0.8958, 0.5445], ["O", 0.2729, 0.7033, 0.9599], ["O", 0.5033, 0.6886, 0.8777], ["O", 0.8846, 0.8238, 0.39], ["Pr", 0.9487, 0.532, 0.0383], ["O", 0.6209, 0.8533, 0.3721], ["Pr", 0.0886, 0.7657, 0.8692], ["Pr", 0.941, 0.5313, 0.6713], ["O", 0.5676, 0.4294, 0.847], ["O", 0.8804, 0.6136, 0.2268], ["O", 0.3157, 0.5194, 0.1817], ["O", 0.0346, 0.7313, 0.076], ["O", 0.6086, 0.2283, 0.9683], ["Pr", 0.9088, 0.2392, 0.5272], ["Hf", 0.9353, 0.8057, 0.2128], ["O", 0.8491, 0.3479, 0.998], ["O", 0.7456, 0.569, 0.9835], ["O", 0.3215, 0.4557, 0.8733], ["O", 0.7469, 0.5972, 0.6662], ["O", 0.0522, 0.5189, 0.8577], ["O", 0.4684, 0.7034, 0.1804], ["O", 0.3429, 0.8202, 0.7059], ["Hf", 0.1729, 0.4021, 0.7978], ["O", 0.2037, 0.5191, 0.6416], ["O", 0.8765, 0.8307, 0.8724], ["Hf", 0.6818, 0.3965, 0.9773], ["Pr", 0.733, 0.7107, 0.4859], ["Pr", 0.09, 0.733, 0.4746], ["Pr", 0.2008, 0.097, 0.7021], ["O", 0.926, 0.5884, 0.4775], ["O", 0.6266, 0.5633, 0.3608], ["O", 0.0032, 0.113, 0.6632], ["O", 0.0136, 0.7343, 0.674], ["O", 0.1091, 0.9588, 0.8385], ["Pr", 0.6996, 0.7266, 0.8261], ["O", 0.8141, 0.353, 0.6941], ["Pr", 0.9193, 0.9323, 0.6844], ["O", 0.3781, 0.2459, 0.0636], ["Pr", 0.3706, 0.6229, 0.7248], ["O", 0.4367, 0.0337, 0.6118], ["O", 0.3488, 0.0028, 0.391], ["O", 0.149, 0.2481, 0.8785], ["O", 0.1265, 0.5979, 0.3326], ["Pr", 0.4259, 0.5564, 0.0167], ["Pr", 0.4174, 0.26, 0.8688], ["Pr", 0.4156, 0.8827, 0.923], ["Pr", 0.6736, 0.6489, 0.1744], ["O", 0.1716, 0.9294, 0.5496], ["Hf", 0.9796, 0.4946, 0.332], ["O", 0.3321, 0.757, 0.4352], ["O", 0.1011, 0.8397, 0.2909], ["O", 0.2102, 0.1869, 0.4986], ["O", 0.9137, 0.9762, 0.1862], ["Pr", 0.4187, 0.5801, 0.3831], ["O", 0.7055, 0.1798, 0.2071], ["Pr", 0.9267, 0.2257, 0.8334]]}, "structure_after_r2scan": {"lattice_angstrom": [[11.247, 0.085, -0.096], [0.085, 11.453, 0.092], [-0.096, 0.092, 11.39]], "sites_fractional": [["Pr", 0.9309, 0.218, 0.1778], ["Pr", 0.4576, 0.8938, 0.2512], ["O", 0.6047, 0.9148, 0.8686], ["O", 0.4733, 0.2382, 0.2842], ["Pr", 0.183, 0.0783, 0.0124], ["O", 0.308, 0.2926, 0.686], ["Pr", 0.4214, 0.1872, 0.4737], ["O", 0.0734, 0.3709, 0.4243], ["Pr", 0.2161, 0.7245, 0.1692], ["Pr", 0.1368, 0.0387, 0.3549], ["O", 0.8487, 0.3647, 0.3499], ["O", 0.9488, 0.1191, 0.3668], ["Pr", 0.6317, 0.0183, 0.6885], ["Pr", 0.6352, 0.4312, 0.6503], ["O", 0.1422, 0.166, 0.196], ["O", 0.7654, 0.7999, 0.1044], ["O", 0.3355, 0.3944, 0.4235], ["Hf", 0.2047, 0.3653, 0.5401], ["O", 0.7846, 0.0621, 0.5459], ["O", 0.3512, 0.0729, 0.867], ["Pr", 0.6497, 0.3591, 0.3299], ["O", 0.566, 0.0103, 0.1298], ["O", 0.0604, 0.3476, 0.6649], ["O", 0.7945, 0.0754, 0.8044], ["O", 0.6008, 0.2855, 0.5144], ["O", 0.7198, 0.8437, 0.6512], ["O", 0.5012, 0.5831, 0.5728], ["O", 0.5942, 0.4369, 0.1201], ["O", 0.9652, 0.1136, 0.0034], ["O", 0.2981, 0.9144, 0.1], ["Hf", 0.5437, 0.1778, 0.1336], ["Pr", 0.7656, 0.0056, 0.3513], ["Pr", 0.7772, 0.9835, 0.9941], ["Pr", 0.2554, 0.3357, 0.2286], ["O", 0.0371, 0.4084, 0.1788], ["Hf", 0.3429, 0.8915, 0.5371], ["O", 0.2691, 0.702, 0.9622], ["O", 0.5044, 0.6817, 0.8816], ["O", 0.8752, 0.8175, 0.3823], ["Pr", 0.95, 0.5289, 0.0385], ["O", 0.6143, 0.8618, 0.3868], ["Pr", 0.083, 0.7655, 0.8698], ["Pr", 0.9421, 0.5339, 0.6697], ["O", 0.5699, 0.418, 0.8392], ["O", 0.8757, 0.611, 0.2219], ["O", 0.3058, 0.5231, 0.1848], ["O", 0.0295, 0.7277, 0.0739], ["O", 0.6103, 0.2259, 0.9766], ["Pr", 0.916, 0.2369, 0.5266], ["Hf", 0.9227, 0.8046, 0.2038], ["O", 0.8513, 0.3439, 0.9977], ["O", 0.7472, 0.5638, 0.9787], ["O", 0.3244, 0.4563, 0.8709], ["O", 0.7478, 0.5998, 0.6755], ["O", 0.052, 0.5196, 0.858], ["O", 0.465, 0.6999, 0.1855], ["O", 0.3485, 0.8136, 0.7], ["Hf", 0.1735, 0.4038, 0.7969], ["O", 0.2089, 0.5177, 0.6437], ["O", 0.8779, 0.8406, 0.8734], ["Hf", 0.6823, 0.3943, 0.9764], ["Pr", 0.7235, 0.7105, 0.4902], ["Pr", 0.0749, 0.7419, 0.4674], ["Pr", 0.212, 0.0926, 0.7018], ["O", 0.9215, 0.5892, 0.4759], ["O", 0.6281, 0.5652, 0.3584], ["O", 0.0085, 0.1141, 0.6727], ["O", 0.0093, 0.7396, 0.6711], ["O", 0.1378, 0.9509, 0.8456], ["Pr", 0.7027, 0.7308, 0.8326], ["O", 0.8221, 0.3535, 0.6867], ["Pr", 0.9139, 0.9373, 0.6865], ["O", 0.3722, 0.2428, 0.0694], ["Pr", 0.3792, 0.6175, 0.7218], ["O", 0.4287, 0.0316, 0.6139], ["O", 0.3549, 0.0046, 0.388], ["O", 0.1549, 0.2478, 0.8757], ["O", 0.12, 0.6045, 0.3315], ["Pr", 0.4161, 0.556, 0.0202], ["Pr", 0.4183, 0.2608, 0.8736], ["Pr", 0.4004, 0.8732, 0.9091], ["Pr", 0.6707, 0.6396, 0.1663], ["O", 0.1735, 0.9292, 0.5457], ["Hf", 0.9772, 0.4951, 0.3331], ["O", 0.3265, 0.76, 0.4211], ["O", 0.0908, 0.8494, 0.2823], ["O", 0.2117, 0.188, 0.4974], ["O", 0.886, 0.9746, 0.1829], ["Pr", 0.4171, 0.5837, 0.3772], ["O", 0.7091, 0.192, 0.2158], ["Pr", 0.9304, 0.2234, 0.8332]]}, "run_times": ["r²SCAN and HSE06 on the channel's crystal in our DFT code (8 atoms): 8 s on 16 vCPUs (Intel Xeon).", "melt, quench and vibrations of the glass with PET-MAD, 6 runs (91 atoms): 1,453 to 1,594 s each on 4 vCPUs (AMD EPYC).", "r²SCAN relaxation of the glass in our DFT code, 6 runs (91 atoms): 273 to 526 s each on 16 vCPUs (AMD EPYC, Intel Xeon).", "levels of the glass in our DFT code, once with HSE06 and twice with dielectric-dependent PBE0, 6 runs (91 atoms): 202 to 621 s each on 16 vCPUs (AMD EPYC, Intel Xeon).", "melt and quench of the insulator on the channel with PET-MAD, 10 runs (271 atoms): 1,224 to 1,669 s each on 16 vCPUs (AMD EPYC).", "r²SCAN relaxation of the stack in our DFT code, 10 runs (367 atoms): 248 to 739 s each on 16 vCPUs (AMD EPYC, Intel Xeon)."]}